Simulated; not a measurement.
{"formula": "Sb2OF8", "space_group": "P2/c", "property": "electric field gradients and quadrupole couplings", "method": {"name": "r²SCAN+rVV10", "program": "dft", "known_error": "In our tests on 74 crystals, 83 quadrupole couplings of various elements lay typically 10% from the measured ones, and within 25% four times in five, though small ones can be far off."}, "notes": ["The gradients are for atoms at rest. Vzz is the tensor's principal value of largest size. A coupling is the size of eQVzz/h, for the isotope's tabulated quadrupole moment Q (Stone, IAEA, INDC(NDS)-0833, 2021). A site's number counts its element's sites in the structure's order.", "Spin–orbit coupling is left out, which can move the gradients at and beside Sb. In our tests it moved some heavy elements' by next to nothing, and Bi's in Bi₂Se₃ by over half.", "The remaining notes are on the crystal's structure and ground state.", "The gap of a halide in r²SCAN+rVV10 is typically 25 to 35% too narrow, by our tests."], "caution": "Some of these results are doubtful; see the notes after them.", "values": {"sites": {"Sb1": {"Vzz_1e21_V_per_m2": 13.9, "asymmetry": 0.83, "Vzz_axis": "at 65° to its shortest bond (to O)", "isotope": "121Sb", "quadrupole_coupling_size_MHz": 183, "highest_NQR_line_MHz": 49.7}, "Sb2": {"Vzz_1e21_V_per_m2": 9.82, "asymmetry": 0.71, "Vzz_axis": "at 17° to its shortest bond (to F)", "isotope": "121Sb", "quadrupole_coupling_size_MHz": 129, "highest_NQR_line_MHz": 35.8}, "O": {"Vzz_1e21_V_per_m2": 16.9, "asymmetry": 0.28, "isotope": "17O", "quadrupole_coupling_size_MHz": 10.5, "highest_NQR_line_MHz": 3.09}, "F1": {"Vzz_1e21_V_per_m2": -12.6, "asymmetry": 0.85}, "F2": {"Vzz_1e21_V_per_m2": 14.9, "asymmetry": 0.31}, "F3": {"Vzz_1e21_V_per_m2": 19.0, "asymmetry": 0.09}, "F4": {"Vzz_1e21_V_per_m2": -12.3, "asymmetry": 0.85}, "F5": {"Vzz_1e21_V_per_m2": 19.7, "asymmetry": 0.04}, "F6": {"Vzz_1e21_V_per_m2": 17.0, "asymmetry": 0.02}, "F7": {"Vzz_1e21_V_per_m2": 17.3, "asymmetry": 0.04}, "F8": {"Vzz_1e21_V_per_m2": 17.2, "asymmetry": 0.1}, "F9": {"Vzz_1e21_V_per_m2": 17.8, "asymmetry": 0.05}}}, "structure": {"cell": {"a": 8.006, "b": 4.954, "c": 15.788, "beta": 106.1}, "sites": [["Sb", "4g", 0.0156, 0.0565, 0.154], ["Sb", "4g", 0.4173, 0.2582, 0.625], ["O", "4g", 0.1901, 0.089, 0.6142], ["F", "2e", 0, 0.7732, 0.25], ["F", "2f", 0.5, 0.9056, 0.25], ["F", "4g", 0.0046, 0.4056, 0.3888], ["F", "4g", 0.156, 0.185, 0.275], ["F", "4g", 0.1726, 0.0878, 0.928], ["F", "4g", 0.3335, 0.4057, 0.5131], ["F", "4g", 0.3447, 0.448, 0.1811], ["F", "4g", 0.3567, 0.3942, 0.8488], ["F", "4g", 0.4914, 0.0682, 0.0892]], "relaxed_in": "r²SCAN+rVV10", "starting_structure": "a calculated one from the Alexandria database"}, "ground_state": {"method": "r²SCAN+rVV10", "program": "dft", "energy_above_hull_meV_per_atom": 60, "magnetic_order": "none"}, "notes_on_the_results": {"notes": ["By Löwdin's projections, Sb1's p orbital along the axis of Vzz holds 0.50 electrons, and the two across it 0.51 each on average; Sb2's p orbital along the axis of Vzz holds 0.49 electrons, and the two across it 0.50 each on average. These counts move charge from anions to cations, so they compare only between sites with like neighbours, and to about 0.03 electron. In our tests an imbalance of under 0.2 electron followed the gradient poorly.", "Where the asymmetry is near 1, Vzz's sign and axis say little."]}, "run_times": {"this_property": ["r²SCAN+rVV10 single point with electric field gradients (44 atoms, 64 k-points): 20 s on 16 vCPUs (Intel Xeon).", "r²SCAN+rVV10 single point (44 atoms, 64 k-points): 77 s on 16 vCPUs (Intel Xeon).", "Together these used 26 vCPU-minutes."]}}